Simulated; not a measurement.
{"formula": "K2HfSnTe4", "space_group": "P2/m", "property": "spin–orbit splittings at the band edges", "method": {"name": "r²SCAN with spin–orbit coupling", "program": "dft", "known_error": "In our tests on 11 semiconductors with no atom heavier than tellurium, r²SCAN's split-off energies were typically 5% under the measured ones (in Carrier and Wei, arXiv:cond-mat/0403409), while its gaps are usually too narrow, and its spin splittings have had only one test against measurement (Sakano et al., arXiv:1205.3005)."}, "notes": ["The bands, and so the gap, were made self-consistent with spin–orbit coupling, with no atom moved."], "caution": "The crystal's structure or ground state is in some doubt; see the notes after the results.", "values": {"r²SCAN_gap_without_the_coupling_eV": 0.09, "r²SCAN_gap_with_the_coupling_eV": 0.0}, "structure": {"cell": {"a": 7.781, "b": 4.339, "c": 8.331, "beta": 106.48}, "sites": [["K", "1a", 0, 0, 0], ["K", "1e", 0.5, 0.5, 0], ["Hf", "1f", 0, 0.5, 0.5], ["Sn", "1g", 0.5, 0, 0.5], ["Te", "2m", 0.2165, 0, 0.6992], ["Te", "2n", 0.2415, 0.5, 0.2942]], "relaxed_in": "r²SCAN+rVV10", "starting_structure": "a calculated one from the Alexandria database"}, "ground_state": {"method": "r²SCAN+rVV10", "program": "dft", "energy_above_hull_meV_per_atom": 0, "magnetic_order": "none"}, "notes_on_the_results": {"notes": ["With the coupling any gap is under 0.05 eV in this functional, so there are no band edges to tell of.", "HSE06 with the coupling keeps a gap, of 0.31 eV.", "The remaining notes are on the crystal's structure and ground state.", "In r²SCAN+rVV10, a gap as narrow as this crystal's is often half the real one, or less."]}, "run_times": {"this_property": ["r²SCAN single point, 2 runs (8 atoms): 10 s (36 k-points) and 20 s (144 k-points) on 4 vCPUs (Intel Xeon).", "r²SCAN single point with band energies (8 atoms, 80 k-points, bands at 157 k-points): 21 s on 16 vCPUs (Intel Xeon).", "r²SCAN single point with band energies, 2 runs (8 atoms, 80 k-points): 16 s (bands at 20 k-points) and 22 s (bands at 40 k-points) on 4 vCPUs (Intel Xeon).", "r²SCAN+SOC single point with band energies (8 atoms, 54 k-points, with a search for the band edges over many further k-points): 8 s on 16 vCPUs (AMD EPYC).", "Together these used 12 vCPU-minutes."]}}